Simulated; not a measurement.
{"formula": "Cu2CdSnTe2S2", "space_group": "Fmm2", "property": "point defect", "of": {"defect": "Mg on Cu's site"}, "method": {"name": "HSE06 supercell at one k-point, with the atoms held where r²SCAN+rVV10 left them after a search in PBEsol, and corrected for its size", "program": "VASP 6.6.1, with our DFT code for the band gap and the permittivities, and pydefect 0.10.1 for the correction", "known_error": "Twenty donors' levels were 0.13 eV from measured ones on average, but the eight deeper than 0.1 eV were 0.3 off and the worst 1.2; those tests had no host whose gap r²SCAN closes."}, "notes": ["A shallow level's depth isn't the hybrid's own, since the model takes its mass and permittivity from the study in r²SCAN.", "The remaining notes are on the crystal's structure and ground state.", "r²SCAN+rVV10 puts Cu's and Ag's filled d levels too high, so such a compound's gap is typically 0.6 to 1.1 eV too narrow, and can close."], "caution": "Some of these results are doubtful; see the notes after them.", "values": {"host_band_gap_eV": 0.56, "stable_charges": [1, 0], "transition_levels": [{"charges": "+1/0", "above_valence_band_eV": 0.56, "below_conduction_band_eV": 0.0, "kind": "shallow donor"}]}, "structure": {"cell": {"a": 8.31, "b": 8.333, "c": 11.581}, "sites": [["Cu", "8b", 0.25, 0.25, 0], ["Cd", "4a", 0, 0, 0.2059], ["Sn", "4a", 0, 0, 0.7189], ["Te", "8c", 0, 0.247, 0.3694], ["S", "8d", 0.2372, 0, 0.5879]], "relaxed_in": "r²SCAN+rVV10", "starting_structure": "a calculated one from the Open Quantum Materials Database"}, "ground_state": {"method": "r²SCAN+rVV10", "program": "our DFT code", "energy_above_hull_meV_per_atom": 58, "magnetic_order": "none"}, "notes_on_the_results": {"notes": ["Charges from +1 to −3 were calculated, in a supercell of 48 atoms whose images lie 11.0 Å apart. There, at one mean-value k-point, away from Γ, VASP relaxed 21 defect structures with PBEsol, and then, with r²SCAN+rVV10, the best at each charge that the defect held. A relaxation stops, often at its first step in the second functional, once it is predicted to gain under 4 meV more in the first or 8 meV in the second, and that gain is counted. One that runs out of steps may have up to 50 meV left. The size correction (after Kumagai and Oba) uses a static permittivity of 12.0 to 13.9 by axis, from our DFT code's perturbation theory with r²SCAN. That functional gives this crystal a direct gap of only 0.06 eV, so the permittivity is a rough one, from a coarse k-mesh that avoids the points of high symmetry.", "VASP then ran HSE06 on two of the defect's structures and on the perfect cell, with the atoms held. Those are the states that were stable in r²SCAN or might become so, and the hybrid hasn't tested any other charge. The valence-band top is the perfect cell's highest level, moved by r²SCAN's step from its k-point to the true top, and the gap of 0.6 eV is HSE06's by our DFT code. Spin–orbit coupling is left out, and may narrow that gap by up to a few tenths of an eV.", "As the Fermi level rises through the gap, the defect's charge goes from +1 to 0. (+1/0) is shallow: no deeper state of its electron was found, and a hydrogen-like model with a calculated band mass of 0.11 free-electron masses binds it by under 0.01 eV. No negative state was found to be stable in the gap.", "Counting from the valence-band top, the study from r²SCAN+rVV10's energies, in the same gap, has (+1/0) shallow, under 0.01 eV from the conduction-band bottom by a hydrogen-like model.", "At a charge of +1, it has 2 S at 2.47 Å and 2 Te at 2.72 Å, where Cu had 2 S at 2.32 Å and 2 Te at 2.57 Å.", "At a charge of −1, −2 and −3 at least one starting structure didn't settle, or rearranged the whole cell, and is left out.", "With so narrow a gap in r²SCAN the bands are far from parabolic, so the band mass is rough, and so is a shallow level's depth. Only the nearest neighbours are listed, so longer bonds may be left out.", "In r²SCAN+rVV10 the crystal's bands meet or nearly do, so its step to the valence-band top is rough."]}, "run_times": {"this_property": ["Our DFT code, r²SCAN single point, 2 runs (8 atoms): 5 s (4×4×4 k-mesh) and 51 s (432 k-points) on 4 vCPUs.", "Our DFT code, r²SCAN single point with band energies, 4 runs (8 atoms): from 8 s (5×5×5 k-mesh, bands at 4 k-points) to 50 s (245 k-points, bands at 183 k-points) on 4 vCPUs, summing to 96 s.", "Our DFT code, HSE06 single point with band energies, 2 runs (8 atoms, 75 k-points): 56 s (bands at 4 k-points) and 86 s (bands at 2 k-points) on 16 vCPUs.", "Our DFT code, HSE06 single point (8 atoms, 75 k-points): 65 s on 16 vCPUs (Intel Xeon).", "Our DFT code, r²SCAN DFPT permittivity and Born charges with their ground state (8 atoms, 45 k-points): 9.7 min on 4 vCPUs (Intel Xeon Platinum 8488C).", "Our DFT code, r²SCAN DFPT Γ-point phonons with their ground state (8 atoms, 45 k-points): 7.8 min on 16 vCPUs (AMD EPYC).", "pydefect, finite-size charge corrections, 24 runs: 2 s each on 4 vCPUs, summing to 48 s.", "Its runs, timed or not, include those on the perfect crystal, and the semilocal search for the defect's structures."]}}